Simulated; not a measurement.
{"formula": "RhF3", "space_group": "R-3c", "property": "large polarons", "method": {"name": "r²SCAN, by Fröhlich's model and Feynman's solution of it, from the band masses, the Born charges and the vibrations at Γ", "program": "dft", "known_error": "In our tests on six simple semiconductors and halides, the electrons' coupling lay within 20% of the value that follows from measurements in five (listed by Devreese, arXiv:cond-mat/0004497) and was half of it in CuCl (whose measured phonon we took from memory), and holes, edges of d or f bands and compounds of Pb, Bi or Po weren't tested."}, "notes": ["Masses are in electron masses, at the polar phonons' energy from each band edge, and α is the Fröhlich coupling. The model leaves out short-range forces, which can trap a carrier whatever its α.", "Here k is in the reciprocal vectors of the cell that is given.", "The remaining notes are on the crystal's structure and ground state.", "In our tests on compounds of Rh, Ir, Pd, Pt or Au with oxygen or a halogen, the gap in r²SCAN was typically 30 to 50% narrower than HSE06's, which may itself be too wide."], "caution": "Some of these results are doubtful; see the notes after them.", "values": {"electron_frohlich_coupling": 0.924, "electron_polaron_binding_meV": 69, "electron_polaron_mass_m_e": 4.1, "hole_frohlich_coupling": 0.84, "hole_polaron_binding_meV": 63, "hole_polaron_mass_m_e": 4.2, "mean_longitudinal_polar_phonon_meV": 74}, "structure": {"cell": {"a": 4.884, "c": 13.603}, "sites": [["Rh", "6b", 0, 0, 0], ["F", "18e", 0.3344, 0, 0.25]], "relaxed_in": "r²SCAN", "starting_structure": "a measured one from the Crystallography Open Database"}, "ground_state": {"method": "r²SCAN", "program": "dft", "energy_above_hull_meV_per_atom": 0, "magnetic_order": "none"}, "notes_on_the_results": {"notes": ["ε∞ is 5.42 and ε₀ is 6.71, and 1/ε∞ − 1/ε₀, as a mean over directions, is 0.0353. The longitudinal polar modes that screen most lie at about 75 meV.", "Electrons, at the zone-boundary point k = (0, 0.5, 1): the conductivity mass is 3.3, and α uses ⟨√m⟩² = 3.7. Summed over the polar modes, α is 0.92, and with a mean phonon of 74 meV the length √(ħ/2mω) is 3.7 Å. The polaron is bound by 69.0 meV, and its mass is 4.1. With the band's anisotropy, the coupling adds to the polaron's mass, to first order, as α = 1.10 would in a round band. By direction and band, the masses run from about 2.0 to 13 or more, so one mass stands for them only roughly. So heavy a carrier, with so short a length, may really be a small polaron, which this model doesn't describe.", "Holes, at Γ: the conductivity mass is 3.7, and α uses ⟨√m⟩² = 3.1. Summed over the polar modes, α is 0.84, and with a mean phonon of 74 meV the length √(ħ/2mω) is 4.1 Å. The polaron is bound by 62.7 meV, and its mass is 4.2. So heavy a carrier, with so short a length, may really be a small polaron, which this model doesn't describe.", "Each band within 0.12 eV of an edge is calculated out to 0.4 Å⁻¹ from it, and interpolated smoothly between the calculated directions. The conductivity mass is from the carriers' mean squared speed in those bands, by Boltzmann's weights. Their kT is set to two fifths of the phonons' energy, so that a parabolic band's current would be carried at that energy.", "For the coupling and the range of masses, a band is taken as a parabola in each direction, which understates α and the polaron's mass where it flattens further out. Where it doesn't reach the phonons' energy, the parabola is fitted where it comes nearest to that, and is rough. In the coupling, a split-off band counts by its Boltzmann factor at 300 K, or is left out if it's over 0.04 eV away and flat in some direction. A polaron's mass is the conductivity mass times the factor that Feynman's whole solution gives for the ellipsoid that best fits its band.", "With so narrow a calculated gap, ε∞ and a light band's mass can be far off, and the polarons' values with them."]}, "run_times": {"this_property": ["r²SCAN DFPT Γ-point phonons, permittivity and Born charges with their ground state (8 atoms, 196 k-points, 196-point k-mesh for the density and further k-points of its own for the field's response): 19 s on 16 vCPUs (AMD EPYC).", "r²SCAN single point with band energies, 2 runs (8 atoms, 100 k-points): 9 s (bands at 56 k-points) and 11 s (bands at 98 k-points) on 4 vCPUs (AMD EPYC).", "Together these used 6.4 vCPU-minutes."]}}